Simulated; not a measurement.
{"formula": "Sr2ScMoO6", "space_group": "P2_1/c", "property": "magnetic ground state among collinear orders", "method": {"name": "r²SCAN+U (U = 2.7 eV on Mo)", "program": "dft", "known_error": "On oxides and halides with a U in our tests, it told rightly whether a magnet has a net moment or is an antiferromagnet in 158 of 184, missed measured ordered moments by 0.3 μB on average, and gave an order to 10 of 11 that really have none. Its competing phases and elements may have used one too. Put on one zero, their energies agreed within 0.13 meV per atom in nine of ten, but about one magnetic run in fifty ended in another state."}, "notes": ["The moments are spins alone, and a site's is that within a sphere whose radius is about 0.4 of its atom's shortest bond. That holds only a third to three quarters of a 4d or 5d ion's spin.", "The gap in r²SCAN+U may be too narrow, but a U on Mo or W can also open a gap in a crystal that is really a metal.", "A U can give moments to a compound with one d electron that really has none, as it does the metal SrVO₃, and VO₂, whose ions really pair."], "caution": "Some of these results are doubtful; see the notes after them.", "values": {"magnetic_order": "ferromagnetic", "kind_of_order_is_decided_in_this_method": true, "net_moment_μB_per_formula_unit": 1.0, "magnetisation_T": 0.09, "site_moments_μB": {"Mo": 0.53}, "list_of_orders": [{"order": "parallel spins", "energy_meV_per_magnetic_atom": 0}, {"order": "spins opposed in half of the Mo–Mo pairs at 5.65 Å and none at 5.67 Å", "energy_meV_per_magnetic_atom": 2.2}, {"order": "spins opposed in half of the Mo–Mo pairs at 5.65 Å and all at 5.67 Å", "energy_meV_per_magnetic_atom": 2.8}, {"order": "spins opposed in none of the Mo–Mo pairs at 5.65 Å and half at 5.67 Å", "energy_meV_per_magnetic_atom": 3.7}, {"order": "spins opposed in all of the Mo–Mo pairs at 5.65 Å and half at 5.67 Å", "energy_meV_per_magnetic_atom": 6.2}]}, "structure": {"cell": {"a": 5.652, "b": 5.655, "c": 9.889, "beta": 125.17}, "sites": [["Sr", "4e", 0.2508, 0.0213, 0.7517], ["Sc", "2a", 0, 0, 0], ["Mo", "2d", 0.5, 0, 0.5], ["O", "4e", 0.2085, 0.2055, 0.4759], ["O", "4e", 0.2591, 0.7212, 0.4725], ["O", "4e", 0.3063, 0.008, 0.255]], "relaxed_in": "r²SCAN+U (U = 2.7 eV on Mo)", "starting_structure": "a calculated one from the Alexandria database"}, "ground_state": {"method": "r²SCAN+U", "program": "dft", "energy_above_hull_meV_per_atom": 0}, "notes_on_the_results": {"notes": ["By their coarse meshes of k-points, the list's energies can be several meV off.", "This is the lowest state found from nine collinear starts. The list's distances and energies, per Mo, are from rougher runs with fewer k-points, on the structure relaxed from parallel spins. With the full k-points, and relaxed only where that promised a gain, the best other state lies 2.2 meV per Mo higher. The list leaves out further states, from +3.9 up.", "The electrons with a U may settle in several states, and this is the lowest that a search found in this cell."]}}